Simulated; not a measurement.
{"material": "VAu₂ on CdS(10-10)", "family": "metallic compounds on III–V and II–VI semiconductors", "design": {"semiconductor": "CdS", "face": "(10-10)", "contact": "VAu2"}, "name": "VAu₂ on CdS(10-10)", "semiconductor": "CdS", "semiconductor_face": "(10-10)", "contact": "VAu2", "contact_structure": "relaxed from COD 1510476", "contact_space_group": "Cmcm", "spin": "none, so any magnetic order is left out", "terminating_element": null, "segregated_element": null, "method": "Periodic cells of alternating semiconductor and contact, each with two interfaces and its own orientation of the contact, which takes the strain. The learned potential PET-MAD chose each cell's endings and arrangement. Our DFT code then relaxed all but the semiconductor's middle in r²SCAN (PAW, 480 eV). A barrier joins r²SCAN's Fermi level to the bulk's HSE06 band edges through the electrostatic potential in that middle, with spin–orbit coupling in the valence edge. It and the interface energy are means of the cell's two interfaces. The interface energy is against the bulk semiconductor and the strained contact, whose strain energy is the learned potential's, at the chemical potentials given, which are in the middle of any range that is left free, and against the pure element for any added atoms. That with no reservoir has each cell at the potentials that favour it least, of those that the two crystals allow. A relaxation has settled once its forces are under 0.12 eV/Å and the next step promises under 0.03 eV, or once they are under 0.35 eV/Å and two steps have gained under 0.03 eV.", "check_against_measurements": {"summary": "This method failed its comparison with measurements on such contacts. Against 47 published barriers of cleanly laid contacts on III–V crystals, nearly all pure metals and two on an antimony-covered face, it was 0.30 eV off (root mean square), and 0.19 eV too low on average. The difference between two contacts on one crystal was 0.22 eV off, which is worse than the 0.17 eV of predicting none, though the difference between two semiconductors under one metal did beat that. These compounds, the ordered alloys and interface energies are unchecked. So these values are this method's, and aren't known to be a real contact's.", "properties": {}}, "notes": ["every interface is clean and at 0 K; the search lets the outer 3 to 4 Å of each crystal mix, which for a reactive metal can take up most or all of the contact, as that may be only 11 Å thick", "the search is short and can miss the lowest arrangement, and the barriers have no image lowering or band bending", "the k-mesh is shifted to leave out the zone's centre, so states at a band's very edge aren't sampled; a negative barrier means that the Fermi level lies in the band, and its size is rough", "VASP supplied the band edges' small steps from the k-mesh to the true extrema, and the spin–orbit shift", "the comparison with measurements above has no II–VI crystal; in a separate one, electron barriers on ZnS, ZnTe and CdTe were nearly 0.4 eV too low"], "caution": "Some of these results are doubtful; see the notes after them.", "electron_barrier_eV": 0.34, "hole_barrier_eV": 1.83, "hse06_band_gap_eV": 2.16, "interface_energy_J_per_m2": 0.87, "interface_energy_with_no_reservoir_J_per_m2": 0.94, "values_are": "means over the cells", "cells_without_a_result": 0, "barrier_standard_error_eV": 0.08, "barrier_standard_error_is": "from the 0.14 eV by which such a contact's cells usually scatter", "chemical_potentials_against_the_elements_eV": {"Cd": -0.81, "S": -0.81, "V": 0.02, "Au": 0.02}, "cells": [{"contact_face": "(310)", "contact_strains_percent": [-1.2, -2.7], "area_angstrom2": 113.1, "formula": "Au56Cd59S61V27", "electron_barrier_eV": 0.41, "hole_barrier_eV": 1.76, "interface_energy_J_per_m2": 0.9, "rough_electron_barriers_at_the_semiconductors_upper_and_lower_faces_from_the_field_in_its_middle_eV": [0.23, 0.58], "k_mesh": [4, 2, 1], "largest_force_eV_per_angstrom": 0.091, "relaxation_settled": true, "thickest_mixed_layer_angstrom": 2.8, "contact_atoms": 83, "contact_atoms_over_3.6_angstrom_from_the_semiconductors": 45, "structure_from_the_learned_potential": {"lattice_angstrom": [[8.341, 0.0, 0.0], [0.0, 13.555, 0.0], [-1.062, 5.304, 38.875]], "species": ["V", "Au", "Au", "V", "V", "V", "Au", "Au", "Au", "V", "Au", "Au", "Au", "Au", "Au", "Au", "V", "Au", "Au", "Au", "V", "Au", "Cd", "Cd", "Cd", "S", "S", "Cd", "S", "S", "Cd", "S", "S", "Cd", "S", "S", "Cd", "Cd", "S", "Cd", "Cd", "S", "Cd", "Cd", "S", "S", "Cd", "S", "Cd", "S", "Cd", "S", "Cd", "S", "Cd", "S", "Cd", "S", "Cd", "S", "Cd", "S", "Cd", "S", "Cd", "S", "Cd", "S", "Cd", "S", "Cd", "S", "Cd", "S", "Cd", "S", "Cd", "S", "Cd", "S", "Cd", "S", "Cd", "S", "Cd", "S", "Cd", "S", "Cd", "S", "Cd", "S", "Cd", "S", "Cd", "S", "Cd", "S", "Cd", "S", "Cd", "S", "Cd", "S", "Cd", "S", "Cd", "S", "Cd", "S", "Cd", "Cd", "S", "S", "Cd", "Cd", "S", "S", "Cd", "Cd", "S", "S", "S", "Cd", "S", "Cd", "S", "Cd", "Cd", "S", "S", "S", "Cd", "Cd", "S", "V", "Cd", "Au", "S", "V", "Cd", "S", "Au", "S", "V", "Au", "Au", "V", "Au", "Au", "S", "Au", "Au", "Cd", "Au", "Au", "Au", "Au", "V", "Au", "Au", "Au", "Au", "Au", "V", "V", "V", "Au", "Au", "Au", "Au", "Au", "Au", "V", "V", "V", "V", "V", "V", "Au", "Au", "Au", "Au", "Au", "Au", "Au", "Au", "Au", "Au", "Au", "Au", "V", "V", "V", "V", "V", "V", "Au", "Au", "Au", "Au", "Au", "Au"], "cartesian_positions_angstrom": [[5.818, 6.645, -15.655], [4.838, 11.318, -15.043], [5.089, 2.199, -15.294], [3.7, 7.698, -15.059], [2.052, 11.377, -15.093], [2.297, 2.629, -15.109], [7.637, 11.163, -14.977], [7.933, 2.277, -15.056], [3.739, 5.04, -14.506], [0.763, 13.285, -14.393], [3.424, 13.661, -14.098], [8.148, 6.672, -14.345], [6.438, 4.48, -14.077], [6.153, 8.764, -14.022], [6.34, 13.569, -14.002], [0.92, 9.15, -13.935], [1.106, 4.273, -14.033], [3.616, 9.565, -13.27], [3.959, 2.759, -12.871], [2.263, 6.814, -13.015], [1.671, 11.577, -12.828], [1.289, 1.787, -12.794], [4.981, 6.615, -12.394], [7.99, 13.41, -11.652], [4.115, 0.306, -11.384], [0.296, 4.26, -11.656], [3.757, 11.252, -11.334], [8.335, 6.998, -11.395], [8.321, 10.849, -11.338], [4.442, 4.336, -11.09], [5.973, 10.182, -10.372], [6.175, 7.643, -10.346], [2.192, 7.534, -10.244], [6.605, 3.34, -10.274], [1.898, 0.895, -10.185], [6.251, 0.821, -10.162], [2.251, 3.461, -10.095], [1.955, 9.984, -9.921], [6.191, 10.952, -7.934], [6.231, 6.767, -7.886], [2.056, 0.026, -7.788], [6.371, 4.218, -7.87], [2.066, 6.768, -7.829], [6.233, 13.495, -7.757], [2.132, 4.224, -7.721], [2.037, 11.031, -7.673], [4.166, 10.141, -6.597], [4.173, 7.592, -6.64], [4.284, 3.413, -6.628], [4.16, 0.847, -6.624], [-0.098, 10.147, -6.603], [-0.038, 7.6, -6.649], [0.033, 3.376, -6.582], [-0.037, 0.824, -6.604], [0.0, 0.003, -4.214], [0.0, 11.004, -4.214], [0.0, 6.781, -4.214], [0.0, 4.226, -4.214], [4.17, 0.003, -4.214], [4.17, 11.004, -4.214], [4.17, 6.781, -4.214], [4.17, 4.226, -4.214], [6.256, 10.169, -3.01], [6.256, 7.615, -3.01], [6.256, 3.392, -3.01], [6.256, 0.837, -3.01], [2.085, 10.169, -3.01], [2.085, 7.615, -3.01], [2.085, 3.392, -3.01], [2.085, 0.837, -3.01], [2.085, 0.003, -0.602], [2.085, 11.004, -0.602], [2.085, 6.781, -0.602], [2.085, 4.226, -0.602], [6.256, 0.003, -0.602], [6.256, 11.004, -0.602], [6.256, 6.781, -0.602], [6.256, 4.226, -0.602], [0.0, 10.169, 0.602], [0.0, 7.615, 0.602], [0.0, 3.392, 0.602], [0.0, 0.837, 0.602], [4.17, 10.169, 0.602], [4.17, 7.615, 0.602], [4.17, 3.392, 0.602], [4.17, 0.837, 0.602], [4.17, 0.003, 3.01], [4.17, 11.004, 3.01], [4.17, 6.781, 3.01], [4.17, 4.226, 3.01], [0.0, 0.003, 3.01], [0.0, 11.004, 3.01], [0.0, 6.781, 3.01], [0.0, 4.226, 3.01], [2.085, 10.169, 4.214], [2.085, 7.615, 4.214], [2.085, 3.392, 4.214], [2.085, 0.837, 4.214], [6.256, 10.169, 4.214], [6.256, 7.615, 4.214], [6.256, 3.392, 4.214], [6.256, 0.837, 4.214], [6.264, 0.0, 6.621], [6.356, 10.999, 6.627], [6.244, 6.769, 6.589], [6.168, 4.208, 6.63], [2.104, -0.024, 6.602], [2.173, 10.976, 6.642], [2.079, 6.776, 6.581], [2.011, 4.221, 6.612], [4.072, 3.296, 7.749], [-0.068, 3.319, 7.735], [-0.001, 7.639, 7.766], [4.155, 7.635, 7.777], [4.286, 10.211, 7.841], [8.424, 10.208, 7.869], [0.027, 0.782, 7.862], [4.173, 0.767, 7.883], [8.306, 6.632, 10.05], [4.149, 6.577, 10.046], [3.814, 4.074, 10.18], [8.048, 4.149, 10.141], [4.454, 11.06, 10.246], [0.087, 0.016, 10.285], [0.27, 11.01, 10.299], [4.106, 0.029, 10.338], [6.247, 7.813, 11.084], [5.903, 3.281, 11.319], [2.4, 9.995, 11.205], [2.032, 7.428, 11.4], [6.292, 0.721, 11.516], [2.065, 0.955, 11.627], [1.69, 3.569, 11.68], [6.527, 10.37, 11.705], [4.889, 5.656, 12.9], [5.569, 7.806, 13.316], [0.113, 7.719, 13.352], [7.681, 3.314, 13.429], [3.939, 9.305, 13.391], [3.205, 7.074, 13.641], [6.546, 12.789, 13.602], [3.653, 12.559, 13.801], [1.269, 5.184, 14.058], [3.259, 3.001, 14.023], [2.494, 0.814, 13.997], [7.391, 10.194, 14.331], [6.946, 5.738, 14.836], [3.903, 5.136, 14.842], [1.833, 9.405, 14.801], [5.415, 2.248, 14.82], [0.454, 0.406, 14.857], [5.18, 12.199, 15.932], [4.943, 7.51, 15.944], [7.606, 3.2, 16.13], [2.283, 12.056, 16.011], [8.1, 7.864, 16.218], [2.25, 6.583, 16.327], [1.955, 3.564, 16.524], [7.955, 12.239, 16.335], [3.518, 1.041, 16.664], [3.582, 9.756, 16.964], [5.406, 4.928, 17.036], [6.402, 0.931, 17.07], [6.403, 9.916, 16.988], [0.867, 0.891, 17.21], [0.778, 10.08, 17.204], [0.048, 5.509, 17.533], [3.769, 12.134, 18.552], [3.868, 3.07, 18.566], [3.713, 7.5, 18.551], [6.557, 12.21, 18.619], [6.685, 3.266, 18.841], [6.554, 7.516, 18.636], [0.925, 12.064, 18.468], [0.958, 2.881, 18.84], [0.914, 7.418, 18.73], [7.988, 0.919, 19.339], [7.952, 5.507, 19.787], [7.887, 9.966, 19.351], [2.344, 0.744, 19.498], [2.23, 5.218, 19.411], [2.185, 9.845, 19.59], [5.166, 0.911, 19.843], [5.059, 5.378, 19.83], [5.102, 9.802, 19.61], [8.111, 12.193, 20.972], [7.945, 2.976, 21.29], [8.068, 7.805, 21.158], [2.698, 12.123, 21.264], [2.478, 3.034, 21.207], [2.584, 7.519, 21.154], [5.325, 12.066, 21.005], [5.149, 3.113, 21.406], [5.336, 7.706, 21.235], [3.837, 0.876, 22.354], [3.853, 5.158, 22.225], [3.921, 9.72, 22.048], [6.533, 0.523, 22.36], [6.541, 5.328, 22.215], [6.62, 10.039, 22.238], [1.066, 0.776, 22.234], [1.069, 5.413, 22.21], [1.046, 10.047, 22.203]]}, "structure_relaxed_in_r2scan": {"lattice_angstrom": [[8.341, 0.0, 0.0], [0.0, 13.555, 0.0], [-1.063, 5.296, 38.886]], "species": ["V", "Au", "Au", "V", "V", "V", "Au", "Au", "Au", "V", "Au", "Au", "Au", "Au", "Au", "Au", "V", "Au", "Au", "Au", "V", "Au", "Cd", "Cd", "Cd", "S", "S", "Cd", "S", "S", "Cd", "S", "S", "Cd", "S", "S", "Cd", "Cd", "S", "Cd", "Cd", "S", "Cd", "Cd", "S", "S", "Cd", "S", "Cd", "S", "Cd", "S", "Cd", "S", "Cd", "S", "Cd", "S", "Cd", "S", "Cd", "S", "Cd", "S", "Cd", "S", "Cd", "S", "Cd", "S", "Cd", "S", "Cd", "S", "Cd", "S", "Cd", "S", "Cd", "S", "Cd", "S", "Cd", "S", "Cd", "S", "Cd", "S", "Cd", "S", "Cd", "S", "Cd", "S", "Cd", "S", "Cd", "S", "Cd", "S", "Cd", "S", "Cd", "S", "Cd", "S", "Cd", "S", "Cd", "S", "Cd", "Cd", "S", "S", "Cd", "Cd", "S", "S", "Cd", "Cd", "S", "S", "S", "Cd", "S", "Cd", "S", "Cd", "Cd", "S", "S", "S", "Cd", "Cd", "S", "V", "Cd", "Au", "S", "V", "Cd", "S", "Au", "S", "V", "Au", "Au", "V", "Au", "Au", "S", "Au", "Au", "Cd", "Au", "Au", "Au", "Au", "V", "Au", "Au", "Au", "Au", "Au", "V", "V", "V", "Au", "Au", "Au", "Au", "Au", "Au", "V", "V", "V", "V", "V", "V", "Au", "Au", "Au", "Au", "Au", "Au", "Au", "Au", "Au", "Au", "Au", "Au", "V", "V", "V", "V", "V", "V", "Au", "Au", "Au", "Au", "Au", "Au"], "cartesian_positions_angstrom": [[5.825, 6.687, -15.804], [4.843, 11.123, -15.088], [5.107, 2.128, -15.328], [3.706, 7.859, -15.066], [2.129, 11.288, -15.082], [2.36, 2.556, -15.191], [7.639, 11.138, -15.018], [7.962, 2.313, -15.076], [3.748, 5.166, -14.652], [0.775, 13.193, -14.402], [3.418, 13.582, -14.185], [8.069, 6.673, -14.361], [6.388, 4.469, -14.143], [6.154, 8.738, -14.047], [6.325, 13.483, -14.021], [0.897, 9.143, -13.94], [1.159, 4.274, -14.003], [3.624, 9.563, -13.16], [3.876, 2.926, -13.003], [2.178, 6.796, -13.143], [1.69, 11.574, -12.836], [1.3, 1.774, -12.887], [4.839, 6.692, -12.332], [8.006, 13.45, -11.687], [4.148, 0.422, -11.524], [0.309, 4.274, -11.672], [3.723, 11.315, -11.282], [8.365, 7.028, -11.431], [8.332, 10.901, -11.304], [4.476, 4.328, -11.101], [5.974, 10.191, -10.464], [6.203, 7.643, -10.328], [2.202, 7.546, -10.191], [6.634, 3.364, -10.269], [1.955, 0.966, -10.217], [6.258, 0.848, -10.174], [2.265, 3.528, -10.106], [1.941, 9.994, -9.892], [6.184, 10.953, -7.966], [6.231, 6.782, -7.898], [2.059, 0.054, -7.85], [6.378, 4.233, -7.855], [2.059, 6.8, -7.798], [6.224, 13.493, -7.79], [2.13, 4.251, -7.702], [2.033, 11.062, -7.641], [4.175, 10.154, -6.613], [4.183, 7.608, -6.62], [4.285, 3.406, -6.643], [4.16, 0.848, -6.621], [-0.118, 10.166, -6.622], [-0.051, 7.622, -6.622], [0.039, 3.359, -6.588], [-0.038, 0.817, -6.611], [0.0, 0.003, -4.214], [0.0, 11.004, -4.214], [0.0, 6.781, -4.214], [0.0, 4.226, -4.214], [4.17, 0.003, -4.214], [4.17, 11.004, -4.214], [4.17, 6.781, -4.214], [4.17, 4.226, -4.214], [6.256, 10.169, -3.01], [6.256, 7.615, -3.01], [6.256, 3.392, -3.01], [6.256, 0.837, -3.01], [2.085, 10.169, -3.01], [2.085, 7.615, -3.01], [2.085, 3.392, -3.01], [2.085, 0.837, -3.01], [2.085, 0.003, -0.602], [2.085, 11.004, -0.602], [2.085, 6.781, -0.602], [2.085, 4.226, -0.602], [6.256, 0.003, -0.602], [6.256, 11.004, -0.602], [6.256, 6.781, -0.602], [6.256, 4.226, -0.602], [0.0, 10.169, 0.602], [0.0, 7.615, 0.602], [0.0, 3.392, 0.602], [0.0, 0.837, 0.602], [4.17, 10.169, 0.602], [4.17, 7.615, 0.602], [4.17, 3.392, 0.602], [4.17, 0.837, 0.602], [4.17, 0.003, 3.01], [4.17, 11.004, 3.01], [4.17, 6.781, 3.01], [4.17, 4.226, 3.01], [0.0, 0.003, 3.01], [0.0, 11.004, 3.01], [0.0, 6.781, 3.01], [0.0, 4.226, 3.01], [2.085, 10.169, 4.214], [2.085, 7.615, 4.214], [2.085, 3.392, 4.214], [2.085, 0.837, 4.214], [6.256, 10.169, 4.214], [6.256, 7.615, 4.214], [6.256, 3.392, 4.214], [6.256, 0.837, 4.214], [6.271, 0.018, 6.646], [6.351, 11.018, 6.614], [6.235, 6.776, 6.606], [6.174, 4.22, 6.621], [2.101, -0.01, 6.617], [2.164, 10.996, 6.627], [2.073, 6.786, 6.596], [2.008, 4.238, 6.602], [4.072, 3.324, 7.759], [-0.064, 3.349, 7.771], [-0.008, 7.658, 7.765], [4.145, 7.657, 7.775], [4.276, 10.228, 7.837], [8.415, 10.225, 7.871], [0.034, 0.81, 7.876], [4.169, 0.794, 7.878], [8.3, 6.684, 10.08], [4.148, 6.639, 10.089], [3.849, 4.117, 10.167], [8.065, 4.192, 10.162], [4.462, 11.096, 10.226], [0.131, 0.07, 10.333], [0.291, 11.053, 10.276], [4.068, 0.076, 10.359], [6.237, 7.836, 11.116], [5.928, 3.322, 11.354], [2.416, 10.027, 11.2], [2.005, 7.478, 11.428], [6.286, 0.735, 11.492], [2.084, 1.03, 11.69], [1.726, 3.613, 11.712], [6.556, 10.405, 11.704], [4.818, 5.727, 12.932], [5.595, 7.823, 13.373], [0.113, 7.689, 13.423], [7.633, 3.252, 13.515], [3.921, 9.249, 13.379], [3.133, 7.093, 13.751], [6.499, 12.8, 13.593], [3.513, 12.499, 13.746], [1.286, 5.137, 14.073], [3.317, 3.049, 14.144], [2.554, 0.817, 14.156], [7.397, 10.194, 14.318], [6.935, 5.693, 14.832], [3.973, 5.172, 14.923], [1.801, 9.464, 14.796], [5.417, 1.86, 14.766], [0.466, 0.408, 14.817], [5.168, 12.21, 15.916], [5.036, 7.573, 15.992], [7.498, 3.165, 16.21], [2.293, 12.032, 16.013], [8.102, 7.843, 16.235], [2.234, 6.574, 16.348], [1.886, 3.54, 16.504], [7.958, 12.29, 16.331], [3.536, 1.021, 16.759], [3.592, 9.777, 16.949], [5.5, 5.045, 17.143], [6.426, 0.857, 17.164], [6.414, 9.934, 16.955], [0.864, 0.747, 17.149], [0.739, 10.127, 17.22], [0.007, 5.496, 17.652], [3.8, 12.156, 18.561], [3.822, 3.153, 18.539], [3.752, 7.508, 18.525], [6.629, 12.137, 18.663], [6.619, 3.203, 18.908], [6.617, 7.532, 18.704], [0.989, 12.147, 18.518], [0.903, 2.89, 18.856], [0.956, 7.547, 18.71], [7.976, 0.902, 19.417], [7.884, 5.406, 19.778], [7.91, 9.869, 19.371], [2.342, 0.772, 19.531], [2.203, 5.261, 19.395], [2.236, 9.82, 19.557], [5.123, 0.939, 19.778], [5.011, 5.443, 19.904], [5.129, 9.822, 19.568], [8.115, 12.148, 21.0], [7.952, 3.02, 21.323], [8.116, 7.698, 21.177], [2.615, 12.047, 21.24], [2.488, 3.022, 21.177], [2.66, 7.457, 21.132], [5.298, 12.077, 21.042], [5.166, 3.214, 21.419], [5.381, 7.828, 21.261], [3.74, 0.702, 22.246], [3.828, 5.014, 22.301], [3.942, 9.67, 22.006], [6.512, 0.593, 22.236], [6.494, 5.39, 22.251], [6.633, 10.059, 22.245], [1.019, 0.784, 22.188], [1.048, 5.378, 22.198], [1.036, 9.933, 22.152]]}}, {"contact_face": "(010)", "contact_strains_percent": [-0.8, -2.7], "area_angstrom2": 113.1, "formula": "Au58Cd55S57V29", "electron_barrier_eV": 0.25, "hole_barrier_eV": 1.92, "interface_energy_J_per_m2": 0.95, "rough_electron_barriers_at_the_semiconductors_upper_and_lower_faces_from_the_field_in_its_middle_eV": [0.32, 0.17], "k_mesh": [4, 2, 1], "largest_force_eV_per_angstrom": 0.191, "relaxation_settled": true, "thickest_mixed_layer_angstrom": 1.1, "contact_atoms": 87, "contact_atoms_over_3.6_angstrom_from_the_semiconductors": 49, "structure_from_the_learned_potential": {"lattice_angstrom": [[8.341, 0.0, 0.0], [0.0, 13.555, 0.0], [-1.811, 3.319, 37.394]], "species": ["Au", "V", "Au", "Au", "Au", "Au", "V", "Au", "V", "V", "V", "V", "Au", "Au", "Au", "Au", "Au", "Au", "Au", "V", "Au", "Au", "V", "Au", "Au", "Cd", "V", "S", "Cd", "S", "S", "Cd", "S", "S", "S", "Cd", "Cd", "Cd", "Cd", "S", "S", "S", "S", "Cd", "Cd", "S", "S", "Cd", "Cd", "Cd", "S", "Cd", "S", "Cd", "S", "Cd", "S", "Cd", "S", "Cd", "S", "Cd", "S", "Cd", "S", "Cd", "S", "Cd", "S", "Cd", "S", "Cd", "S", "Cd", "S", "Cd", "S", "Cd", "S", "Cd", "S", "Cd", "S", "Cd", "S", "Cd", "S", "Cd", "S", "Cd", "S", "Cd", "S", "Cd", "S", "Cd", "S", "Cd", "S", "Cd", "S", "Cd", "S", "Cd", "S", "Cd", "S", "Cd", "S", "Cd", "S", "Cd", "S", "Cd", "S", "Cd", "S", "Cd", "Cd", "S", "S", "S", "Cd", "Cd", "S", "Cd", "Cd", "S", "S", "Cd", "S", "S", "Cd", "S", "Cd", "S", "Cd", "V", "V", "Au", "Au", "Au", "V", "Au", "Au", "S", "Au", "Au", "Au", "Au", "Au", "Au", "V", "V", "V", "Au", "V", "V", "Au", "Au", "Au", "Au", "Au", "Au", "Au", "Au", "Au", "Au", "Au", "V", "V", "V", "V", "V", "V", "Au", "Au", "Au", "Au", "Au", "Au", "Au", "Au", "Au", "Au", "Au", "Au", "V", "V", "V", "V", "V", "V", "Au", "Au", "Au", "Au", "Au", "Au"], "cartesian_positions_angstrom": [[7.097, 5.38, -15.742], [4.292, 5.432, -15.661], [1.486, 5.372, -15.744], [7.098, 9.866, -15.674], [1.468, 9.874, -15.673], [7.098, 0.835, -15.61], [4.285, 9.898, -15.548], [1.484, 0.836, -15.606], [4.276, 0.859, -15.242], [4.266, 7.538, -14.21], [4.291, 3.006, -13.917], [4.274, 11.992, -13.874], [7.066, 12.142, -13.842], [1.507, 2.97, -13.857], [7.073, 2.999, -13.834], [1.493, 12.219, -13.808], [7.117, 7.578, -13.759], [1.441, 7.568, -13.687], [5.665, 5.345, -13.279], [0.105, 5.183, -13.324], [2.889, 5.327, -13.267], [5.659, 9.75, -13.178], [0.1, 9.969, -13.2], [2.862, 9.778, -13.186], [5.641, 0.748, -12.96], [2.87, 0.756, -12.649], [8.267, 13.186, -11.629], [4.129, 3.29, -11.552], [4.204, 7.327, -11.486], [4.189, 11.642, -11.403], [0.007, 10.993, -11.098], [0.026, 7.432, -11.173], [0.014, 4.74, -11.104], [6.593, 0.65, -10.494], [1.599, 0.691, -10.413], [6.366, 3.266, -10.304], [1.953, 3.294, -10.207], [2.358, 10.316, -10.18], [6.003, 10.318, -10.15], [6.187, 7.796, -9.958], [2.208, 7.789, -9.958], [6.247, 4.139, -7.898], [2.094, 4.164, -7.84], [6.269, 0.037, -7.91], [2.049, 0.02, -7.874], [2.104, 11.048, -7.781], [6.241, 11.063, -7.763], [6.253, 6.682, -7.689], [2.099, 6.713, -7.675], [4.171, 10.171, -6.585], [4.185, 7.616, -6.573], [4.183, 3.362, -6.595], [4.164, 0.815, -6.71], [0.003, 10.175, -6.619], [-0.002, 7.613, -6.596], [-0.013, 3.398, -6.604], [-0.017, 0.845, -6.656], [0.0, 0.003, -4.214], [0.0, 11.004, -4.214], [0.0, 6.781, -4.214], [0.0, 4.226, -4.214], [4.17, 0.003, -4.214], [4.17, 11.004, -4.214], [4.17, 6.781, -4.214], [4.17, 4.226, -4.214], [6.256, 10.169, -3.01], [6.256, 7.615, -3.01], [6.256, 3.392, -3.01], [6.256, 0.837, -3.01], [2.085, 10.169, -3.01], [2.085, 7.615, -3.01], [2.085, 3.392, -3.01], [2.085, 0.837, -3.01], [2.085, 0.003, -0.602], [2.085, 11.004, -0.602], [2.085, 6.781, -0.602], [2.085, 4.226, -0.602], [6.256, 0.003, -0.602], [6.256, 11.004, -0.602], [6.256, 6.781, -0.602], [6.256, 4.226, -0.602], [0.0, 10.169, 0.602], [0.0, 7.615, 0.602], [0.0, 3.392, 0.602], [0.0, 0.837, 0.602], [4.17, 10.169, 0.602], [4.17, 7.615, 0.602], [4.17, 3.392, 0.602], [4.17, 0.837, 0.602], [4.17, 0.003, 3.01], [4.17, 11.004, 3.01], [4.17, 6.781, 3.01], [4.17, 4.226, 3.01], [0.0, 0.003, 3.01], [0.0, 11.004, 3.01], [0.0, 6.781, 3.01], [0.0, 4.226, 3.01], [2.085, 10.169, 4.214], [2.085, 7.615, 4.214], [2.085, 3.392, 4.214], [2.085, 0.837, 4.214], [6.256, 10.169, 4.214], [6.256, 7.615, 4.214], [6.256, 3.392, 4.214], [6.256, 0.837, 4.214], [6.296, -0.046, 6.596], [6.284, 10.962, 6.689], [6.234, 6.783, 6.583], [6.256, 4.225, 6.597], [2.101, 0.026, 6.625], [2.083, 11.029, 6.619], [2.042, 6.749, 6.586], [2.034, 4.193, 6.624], [4.163, 3.27, 7.643], [4.133, 7.704, 7.69], [8.296, 3.297, 7.784], [8.311, 7.644, 7.777], [4.134, 10.266, 7.872], [0.064, 10.21, 7.904], [0.011, 0.758, 7.91], [4.224, 0.746, 7.883], [4.143, 4.226, 9.974], [4.184, 6.752, 9.968], [8.102, 6.682, 10.069], [8.149, 4.148, 10.186], [0.142, 13.456, 10.307], [4.324, 13.531, 10.315], [4.057, 10.983, 10.367], [0.351, 10.903, 10.397], [6.357, 10.251, 11.027], [2.216, 1.22, 11.269], [2.008, 7.059, 11.294], [2.028, 3.964, 11.404], [6.117, 7.661, 11.351], [6.06, 3.826, 11.571], [6.417, 0.198, 11.805], [2.421, 10.837, 12.518], [2.132, 6.54, 13.415], [2.378, 1.704, 13.456], [7.929, 10.878, 13.351], [5.024, 1.931, 13.464], [3.936, 4.569, 13.493], [5.704, 6.564, 13.456], [8.014, 1.875, 13.516], [5.174, 10.86, 13.534], [8.025, 6.654, 13.715], [3.914, 8.474, 13.975], [1.007, 13.098, 14.124], [3.73, 13.109, 14.144], [1.355, 4.06, 14.217], [6.682, 4.138, 14.25], [1.265, 8.891, 14.248], [6.639, 8.526, 14.223], [6.545, 13.24, 14.242], [6.651, 6.516, 15.683], [3.873, 6.353, 15.816], [6.666, 11.041, 15.735], [6.59, 1.808, 15.829], [3.812, 1.959, 15.966], [1.095, 1.905, 16.024], [3.816, 10.91, 15.982], [1.078, 10.993, 16.014], [1.151, 6.38, 16.052], [7.95, 13.228, 16.705], [7.977, 4.16, 16.745], [8.007, 8.691, 16.698], [5.242, 13.202, 16.689], [5.263, 4.163, 16.737], [5.299, 8.684, 16.648], [2.462, 13.192, 16.796], [2.49, 4.176, 16.902], [2.496, 8.682, 16.782], [2.48, 1.922, 18.353], [2.51, 6.401, 18.343], [2.477, 10.948, 18.313], [5.286, 1.92, 18.504], [5.295, 6.41, 18.466], [5.301, 10.945, 18.454], [7.995, 1.917, 18.523], [8.01, 6.409, 18.529], [7.993, 10.952, 18.473], [3.831, 13.224, 19.195], [3.83, 4.163, 19.284], [3.85, 8.666, 19.16], [1.124, 13.229, 19.2], [1.125, 4.154, 19.259], [1.138, 8.668, 19.168], [6.639, 13.208, 19.359], [6.642, 4.173, 19.406], [6.65, 8.669, 19.312], [6.64, 1.936, 20.909], [6.643, 6.382, 20.919], [6.644, 10.953, 20.834], [1.122, 1.916, 21.062], [1.149, 6.405, 21.028], [1.088, 10.965, 20.914], [3.819, 1.913, 21.05], [3.836, 6.413, 21.026], [3.845, 10.964, 20.907]]}, "structure_relaxed_in_r2scan": {"lattice_angstrom": [[8.341, 0.0, 0.0], [0.0, 13.555, 0.0], [-1.82, 3.342, 37.356]], "species": ["Au", "V", "Au", "Au", "Au", "Au", "V", "Au", "V", "V", "V", "V", "Au", "Au", "Au", "Au", "Au", "Au", "Au", "V", "Au", "Au", "V", "Au", "Au", "Cd", "V", "S", "Cd", "S", "S", "Cd", "S", "S", "S", "Cd", "Cd", "Cd", "Cd", "S", "S", "S", "S", "Cd", "Cd", "S", "S", "Cd", "Cd", "Cd", "S", "Cd", "S", "Cd", "S", "Cd", "S", "Cd", "S", "Cd", "S", "Cd", "S", "Cd", "S", "Cd", "S", "Cd", "S", "Cd", "S", "Cd", "S", "Cd", "S", "Cd", "S", "Cd", "S", "Cd", "S", "Cd", "S", "Cd", "S", "Cd", "S", "Cd", "S", "Cd", "S", "Cd", "S", "Cd", "S", "Cd", "S", "Cd", "S", "Cd", "S", "Cd", "S", "Cd", "S", "Cd", "S", "Cd", "S", "Cd", "S", "Cd", "S", "Cd", "S", "Cd", "S", "Cd", "Cd", "S", "S", "S", "Cd", "Cd", "S", "Cd", "Cd", "S", "S", "Cd", "S", "S", "Cd", "S", "Cd", "S", "Cd", "V", "V", "Au", "Au", "Au", "V", "Au", "Au", "S", "Au", "Au", "Au", "Au", "Au", "Au", "V", "V", "V", "Au", "V", "V", "Au", "Au", "Au", "Au", "Au", "Au", "Au", "Au", "Au", "Au", "Au", "V", "V", "V", "V", "V", "V", "Au", "Au", "Au", "Au", "Au", "Au", "Au", "Au", "Au", "Au", "Au", "Au", "V", "V", "V", "V", "V", "V", "Au", "Au", "Au", "Au", "Au", "Au"], "cartesian_positions_angstrom": [[7.136, 5.363, -15.747], [4.316, 5.398, -15.698], [1.52, 5.365, -15.738], [7.13, 9.898, -15.707], [1.508, 9.901, -15.68], [7.128, 0.842, -15.535], [4.308, 9.951, -15.633], [1.539, 0.84, -15.51], [4.313, 0.867, -15.214], [4.307, 7.518, -14.217], [4.292, 3.0, -13.875], [4.278, 11.992, -13.871], [7.1, 12.121, -13.826], [1.523, 3.05, -13.87], [7.082, 3.019, -13.807], [1.525, 12.156, -13.784], [7.136, 7.56, -13.831], [1.48, 7.552, -13.77], [5.698, 5.342, -13.289], [0.117, 5.156, -13.212], [2.93, 5.338, -13.234], [5.688, 9.738, -13.256], [0.117, 9.934, -13.202], [2.92, 9.74, -13.192], [5.672, 0.73, -12.913], [2.848, 0.778, -12.677], [8.199, 13.112, -11.607], [4.101, 3.346, -11.501], [4.159, 7.212, -11.461], [4.159, 11.686, -11.376], [0.007, 10.931, -11.104], [0.012, 7.541, -11.254], [0.03, 4.824, -10.985], [6.592, 0.705, -10.467], [1.592, 0.701, -10.438], [6.369, 3.308, -10.358], [1.923, 3.273, -10.194], [2.389, 10.319, -10.181], [5.951, 10.34, -10.194], [6.152, 7.816, -9.981], [2.182, 7.804, -9.941], [6.238, 4.167, -7.894], [2.09, 4.176, -7.808], [6.263, 0.041, -7.924], [2.038, 0.04, -7.927], [2.098, 11.067, -7.768], [6.238, 11.066, -7.774], [6.238, 6.712, -7.722], [2.086, 6.723, -7.682], [4.17, 10.179, -6.602], [4.173, 7.628, -6.56], [4.188, 3.364, -6.61], [4.152, 0.818, -6.71], [-0.004, 10.171, -6.639], [-0.018, 7.617, -6.585], [-0.03, 3.4, -6.618], [-0.02, 0.848, -6.648], [0.0, 0.003, -4.214], [0.0, 11.004, -4.214], [0.0, 6.781, -4.214], [0.0, 4.226, -4.214], [4.17, 0.003, -4.214], [4.17, 11.004, -4.214], [4.17, 6.781, -4.214], [4.17, 4.226, -4.214], [6.256, 10.169, -3.01], [6.256, 7.615, -3.01], [6.256, 3.392, -3.01], [6.256, 0.837, -3.01], [2.085, 10.169, -3.01], [2.085, 7.615, -3.01], [2.085, 3.392, -3.01], [2.085, 0.837, -3.01], [2.085, 0.003, -0.602], [2.085, 11.004, -0.602], [2.085, 6.781, -0.602], [2.085, 4.226, -0.602], [6.256, 0.003, -0.602], [6.256, 11.004, -0.602], [6.256, 6.781, -0.602], [6.256, 4.226, -0.602], [0.0, 10.169, 0.602], [0.0, 7.615, 0.602], [0.0, 3.392, 0.602], [0.0, 0.837, 0.602], [4.17, 10.169, 0.602], [4.17, 7.615, 0.602], [4.17, 3.392, 0.602], [4.17, 0.837, 0.602], [4.17, 0.003, 3.01], [4.17, 11.004, 3.01], [4.17, 6.781, 3.01], [4.17, 4.226, 3.01], [0.0, 0.003, 3.01], [0.0, 11.004, 3.01], [0.0, 6.781, 3.01], [0.0, 4.226, 3.01], [2.085, 10.169, 4.214], [2.085, 7.615, 4.214], [2.085, 3.392, 4.214], [2.085, 0.837, 4.214], [6.256, 10.169, 4.214], [6.256, 7.615, 4.214], [6.256, 3.392, 4.214], [6.256, 0.837, 4.214], [6.288, -0.049, 6.611], [6.26, 10.963, 6.662], [6.217, 6.782, 6.603], [6.229, 4.228, 6.582], [2.1, 0.014, 6.638], [2.079, 11.022, 6.6], [2.021, 6.752, 6.61], [2.013, 4.199, 6.609], [4.139, 3.284, 7.67], [4.115, 7.704, 7.699], [8.274, 3.319, 7.797], [8.288, 7.626, 7.809], [4.121, 10.266, 7.902], [0.04, 10.201, 7.882], [0.007, 0.777, 7.88], [4.219, 0.752, 7.876], [4.096, 4.249, 9.972], [4.115, 6.782, 10.012], [8.026, 6.695, 10.14], [8.08, 4.15, 10.179], [0.147, 13.436, 10.288], [4.31, 13.502, 10.331], [4.053, 10.964, 10.364], [0.356, 10.903, 10.3], [6.398, 10.397, 11.156], [2.211, 1.25, 11.202], [1.946, 6.998, 11.332], [1.971, 4.014, 11.444], [6.044, 7.711, 11.371], [5.996, 3.682, 11.556], [6.43, 0.194, 11.774], [2.447, 10.883, 12.672], [2.137, 6.502, 13.487], [2.408, 1.682, 13.399], [7.968, 10.902, 13.498], [5.051, 1.936, 13.536], [3.927, 4.532, 13.564], [5.577, 6.597, 13.462], [8.028, 1.893, 13.536], [5.213, 10.88, 13.628], [7.86, 6.701, 13.709], [3.896, 8.512, 14.064], [1.043, 13.15, 14.176], [3.774, 13.154, 14.199], [1.325, 4.052, 14.22], [6.646, 4.15, 14.245], [1.238, 8.828, 14.283], [6.627, 8.58, 14.226], [6.568, 13.245, 14.224], [6.713, 6.538, 15.692], [3.919, 6.361, 15.861], [6.676, 11.047, 15.871], [6.647, 1.797, 15.894], [3.848, 1.951, 16.03], [1.136, 1.895, 16.049], [3.84, 10.918, 16.034], [1.114, 10.989, 16.046], [1.192, 6.387, 16.067], [7.992, 13.228, 16.735], [8.038, 4.17, 16.699], [8.042, 8.691, 16.689], [5.276, 13.217, 16.713], [5.314, 4.174, 16.737], [5.323, 8.677, 16.656], [2.493, 13.188, 16.832], [2.557, 4.182, 16.886], [2.528, 8.644, 16.794], [2.491, 1.962, 18.418], [2.526, 6.435, 18.4], [2.499, 10.995, 18.376], [5.313, 1.952, 18.518], [5.308, 6.432, 18.469], [5.315, 10.954, 18.469], [8.022, 1.955, 18.519], [8.034, 6.435, 18.509], [8.024, 10.956, 18.484], [3.857, 13.259, 19.188], [3.871, 4.198, 19.267], [3.874, 8.684, 19.165], [1.131, 13.258, 19.195], [1.142, 4.197, 19.227], [1.156, 8.692, 19.164], [6.662, 13.207, 19.303], [6.681, 4.216, 19.421], [6.674, 8.688, 19.263], [6.671, 2.001, 20.909], [6.664, 6.38, 20.9], [6.676, 10.985, 20.83], [1.132, 1.976, 21.032], [1.157, 6.414, 21.009], [1.112, 10.994, 20.918], [3.846, 1.97, 21.036], [3.856, 6.421, 21.029], [3.877, 10.99, 20.909]]}}, {"contact_face": "(010)", "contact_strains_percent": [3.0, -6.3], "area_angstrom2": 113.1, "formula": "Au72Cd56S56V34", "electron_barrier_eV": 0.36, "hole_barrier_eV": 1.81, "interface_energy_J_per_m2": 0.75, "k_mesh": [4, 2, 1], "largest_force_eV_per_angstrom": 0.115, "relaxation_settled": true, "thickest_mixed_layer_angstrom": 0.0, "contact_atoms": 106, "contact_atoms_over_3.6_angstrom_from_the_semiconductors": 72, "structure_from_the_learned_potential": {"lattice_angstrom": [[4.17, 6.778, 0.0], [-12.511, 6.778, 0.0], [-3.374, 4.313, 40.021]], "species": ["Au", "Au", "Au", "Au", "Au", "Au", "V", "V", "V", "V", "V", "Au", "Au", "Au", "V", "Au", "Au", "Au", "Au", "V", "Au", "Au", "Au", "Au", "V", "Au", "Cd", "S", "Cd", "S", "S", "Cd", "S", "Cd", "S", "Cd", "Cd", "Cd", "Cd", "S", "S", "S", "S", "S", "S", "Cd", "Cd", "S", "Cd", "Cd", "Cd", "S", "Cd", "S", "Cd", "S", "Cd", "S", "Cd", "S", "Cd", "S", "Cd", "S", "Cd", "S", "Cd", "S", "Cd", "S", "Cd", "S", "Cd", "S", "Cd", "S", "Cd", "S", "Cd", "S", "Cd", "S", "Cd", "S", "Cd", "S", "Cd", "S", "Cd", "S", "Cd", "S", "Cd", "S", "Cd", "S", "Cd", "S", "Cd", "S", "Cd", "S", "Cd", "S", "Cd", "S", "Cd", "S", "Cd", "S", "Cd", "S", "Cd", "S", "Cd", "Cd", "S", "Cd", "Cd", "S", "S", "S", "S", "S", "Cd", "S", "Cd", "Cd", "Cd", "S", "Cd", "S", "Cd", "S", "S", "Cd", "S", "Cd", "V", "Au", "Au", "Au", "Au", "Au", "V", "Au", "Au", "Au", "Au", "V", "Au", "Au", "Au", "V", "V", "V", "V", "V", "Au", "Au", "Au", "Au", "Au", "Au", "Au", "Au", "Au", "Au", "Au", "Au", "V", "V", "V", "V", "V", "V", "Au", "Au", "Au", "Au", "Au", "Au", "Au", "Au", "Au", "Au", "Au", "Au", "V", "V", "V", "V", "V", "V", "Au", "Au", "Au", "Au", "Au", "Au", "Au", "Au", "Au", "Au", "Au", "Au", "V", "V", "V", "V", "V", "V", "Au", "Au", "Au", "Au", "Au", "Au"], "cartesian_positions_angstrom": [[-1.152, 1.797, -16.088], [-5.287, 4.138, -16.226], [-3.854, 6.349, -16.257], [-7.957, 8.538, -15.742], [0.333, 4.0, -16.1], [-9.37, 6.289, -15.66], [1.572, 6.339, -15.961], [-2.598, 8.689, -16.058], [-6.729, 10.884, -15.529], [0.008, 7.241, -14.432], [-4.102, 9.558, -14.184], [-9.865, 9.46, -13.756], [-1.548, 4.928, -14.164], [-7.034, 5.22, -14.088], [-8.363, 11.665, -13.803], [-11.235, 7.185, -13.702], [-5.431, 7.314, -13.969], [2.734, 7.2, -13.616], [-1.406, 9.584, -13.796], [-0.078, 2.674, -13.645], [-2.703, 7.259, -13.72], [-5.573, 11.69, -13.2], [-2.882, 2.679, -13.704], [-7.048, 9.336, -13.267], [-4.182, 5.01, -13.627], [1.176, 5.036, -13.546], [-8.412, 7.156, -12.166], [-4.085, 10.243, -11.768], [0.041, 7.246, -11.714], [-8.395, 11.175, -11.43], [0.032, 3.567, -11.544], [0.005, 0.289, -11.166], [-4.198, 4.629, -11.356], [-4.258, 7.314, -11.32], [-10.222, 7.468, -10.202], [-6.285, 10.154, -10.244], [-10.299, 9.992, -10.16], [-2.193, 3.424, -10.234], [-6.19, 3.441, -10.225], [-6.529, 7.611, -10.283], [-1.997, 7.663, -10.181], [1.98, 7.654, -10.069], [-6.237, 10.971, -7.866], [2.076, 4.194, -7.839], [-2.075, 4.251, -7.846], [-6.302, 6.821, -7.864], [-10.382, 6.75, -7.772], [-6.269, 4.256, -7.85], [-2.078, 6.807, -7.786], [2.052, 6.744, -7.704], [-4.171, 3.441, -6.626], [-0.018, 7.656, -6.581], [-0.013, 3.369, -6.608], [0.017, 0.813, -6.629], [-4.161, 10.154, -6.608], [-4.202, 7.601, -6.646], [-8.333, 10.185, -6.612], [-8.334, 7.635, -6.589], [0.0, 6.781, -4.214], [0.0, 4.226, -4.214], [0.0, 0.003, -4.214], [-8.341, 11.004, -4.214], [-4.17, 6.781, -4.214], [-4.17, 4.226, -4.214], [-8.341, 6.781, -4.214], [-4.17, 11.004, -4.214], [-2.085, 3.392, -3.01], [2.085, 7.615, -3.01], [2.085, 3.392, -3.01], [-10.426, 7.615, -3.01], [-6.256, 3.392, -3.01], [-2.085, 7.615, -3.01], [-6.256, 10.169, -3.01], [-6.256, 7.615, -3.01], [2.085, 6.781, -0.602], [2.085, 4.226, -0.602], [-10.426, 6.781, -0.602], [-6.256, 11.004, -0.602], [-2.085, 6.781, -0.602], [-2.085, 4.226, -0.602], [-6.256, 6.781, -0.602], [-6.256, 4.226, -0.602], [0.0, 3.392, 0.602], [0.0, 0.837, 0.602], [-8.341, 10.169, 0.602], [-8.341, 7.615, 0.602], [-4.17, 3.392, 0.602], [0.0, 7.615, 0.602], [-4.17, 10.169, 0.602], [-4.17, 7.615, 0.602], [0.0, 0.003, 3.01], [-8.341, 11.004, 3.01], [-8.341, 6.781, 3.01], [-4.17, 11.004, 3.01], [0.0, 6.781, 3.01], [0.0, 4.226, 3.01], [-4.17, 6.781, 3.01], [-4.17, 4.226, 3.01], [2.085, 3.392, 4.214], [-10.426, 7.615, 4.214], [-6.256, 10.169, 4.214], [-6.256, 7.615, 4.214], [-2.085, 3.392, 4.214], [2.085, 7.615, 4.214], [-6.256, 3.392, 4.214], [-2.085, 7.615, 4.214], [-10.441, 6.788, 6.613], [-6.268, 11.008, 6.62], [-6.257, 6.778, 6.601], [-6.238, 4.223, 6.597], [2.105, 6.832, 6.625], [2.069, 4.277, 6.577], [-2.071, 6.748, 6.609], [-2.057, 4.193, 6.654], [-4.17, 3.354, 7.781], [-4.161, 10.12, 7.709], [-8.343, 7.648, 7.804], [0.06, 3.433, 7.859], [-8.387, 10.208, 7.768], [-4.168, 7.572, 7.845], [0.003, 7.575, 7.876], [0.016, 0.87, 7.881], [-4.313, 4.118, 10.206], [-4.077, 11.033, 10.081], [-8.308, 6.805, 10.16], [-8.588, 11.074, 10.148], [0.144, 6.697, 10.247], [-4.304, 6.645, 10.201], [4.121, 6.843, 10.265], [0.236, 4.16, 10.299], [-6.349, 10.592, 11.098], [-6.272, 7.902, 11.346], [-2.036, 3.733, 11.3], [-2.104, 7.068, 11.492], [2.048, 7.841, 11.562], [-6.378, 3.436, 11.685], [-10.354, 7.116, 11.674], [2.173, 3.952, 12.159], [-6.134, 8.633, 13.557], [-0.711, 8.608, 13.76], [0.719, 1.78, 13.279], [3.363, 6.223, 13.297], [-4.838, 6.39, 14.067], [-4.715, 10.881, 13.428], [-2.113, 6.325, 13.649], [-7.518, 6.396, 13.544], [-3.514, 4.1, 13.714], [-7.46, 10.941, 13.699], [-0.84, 3.99, 13.858], [-2.099, 1.698, 14.023], [-9.023, 8.813, 13.907], [-3.45, 8.635, 14.05], [0.541, 6.232, 14.038], [-10.264, 6.362, 13.963], [-6.145, 4.107, 14.384], [-0.448, 0.996, 15.583], [-4.53, 3.186, 16.128], [-8.678, 5.506, 15.778], [1.09, 3.195, 15.727], [2.52, 5.438, 15.814], [-1.654, 7.644, 16.244], [-5.816, 9.993, 16.001], [-7.227, 7.746, 15.988], [-3.061, 5.409, 16.271], [-5.827, 5.452, 16.657], [-10.009, 7.702, 16.372], [-1.632, 3.129, 16.607], [-3.088, 9.978, 16.608], [-7.276, 12.262, 16.289], [1.103, 7.684, 16.572], [-4.53, 7.746, 16.65], [-8.734, 10.014, 16.47], [-0.234, 5.378, 16.811], [-6.243, 8.656, 18.349], [1.978, 4.185, 18.106], [-1.994, 6.356, 18.597], [-5.012, 11.013, 18.484], [3.326, 6.475, 18.3], [-0.75, 8.702, 18.741], [-7.783, 6.478, 18.44], [0.535, 1.949, 18.243], [-3.459, 4.133, 18.745], [-3.49, 8.663, 19.021], [-7.724, 10.946, 18.809], [0.706, 6.398, 19.186], [-4.882, 6.426, 19.059], [-9.176, 8.743, 18.878], [-0.69, 4.141, 19.262], [-6.418, 4.232, 19.133], [-10.648, 6.518, 18.966], [-2.105, 1.88, 19.418], [-8.104, 5.115, 20.799], [0.102, 0.684, 20.654], [-3.865, 2.823, 21.114], [-6.87, 7.463, 20.905], [1.461, 2.943, 20.833], [-2.61, 5.177, 21.262], [-5.47, 9.706, 20.905], [2.863, 5.192, 20.806], [-1.142, 7.367, 21.245], [-5.356, 5.107, 21.455], [-9.594, 7.399, 21.332], [-1.155, 2.852, 21.792], [-2.596, 9.638, 21.481], [-6.889, 11.984, 21.322], [1.628, 7.376, 21.797], [-4.123, 7.466, 21.593], [-8.338, 9.753, 21.455], [0.205, 5.113, 21.991], [-5.807, 8.364, 23.283], [2.435, 3.926, 23.223], [-1.546, 6.04, 23.68], [-4.531, 10.696, 23.337], [3.8, 6.201, 23.462], [-0.3, 8.386, 23.775], [-7.284, 6.18, 23.366], [1.044, 1.655, 23.386], [-3.058, 3.847, 23.729]]}, "structure_relaxed_in_r2scan": {"lattice_angstrom": [[4.17, 6.778, 0.0], [-12.511, 6.778, 0.0], [-3.363, 4.349, 40.02]], "species": ["Au", "Au", "Au", "Au", "Au", "Au", "V", "V", "V", "V", "V", "Au", "Au", "Au", "V", "Au", "Au", "Au", "Au", "V", "Au", "Au", "Au", "Au", "V", "Au", "Cd", "S", "Cd", "S", "S", "Cd", "S", "Cd", "S", "Cd", "Cd", "Cd", "Cd", "S", "S", "S", "S", "S", "S", "Cd", "Cd", "S", "Cd", "Cd", "Cd", "S", "Cd", "S", "Cd", "S", "Cd", "S", "Cd", "S", "Cd", "S", "Cd", "S", "Cd", "S", "Cd", "S", "Cd", "S", "Cd", "S", "Cd", "S", "Cd", "S", "Cd", "S", "Cd", "S", "Cd", "S", "Cd", "S", "Cd", "S", "Cd", "S", "Cd", "S", "Cd", "S", "Cd", "S", "Cd", "S", "Cd", "S", "Cd", "S", "Cd", "S", "Cd", "S", "Cd", "S", "Cd", "S", "Cd", "S", "Cd", "S", "Cd", "S", "Cd", "Cd", "S", "Cd", "Cd", "S", "S", "S", "S", "S", "Cd", "S", "Cd", "Cd", "Cd", "S", "Cd", "S", "Cd", "S", "S", "Cd", "S", "Cd", "V", "Au", "Au", "Au", "Au", "Au", "V", "Au", "Au", "Au", "Au", "V", "Au", "Au", "Au", "V", "V", "V", "V", "V", "Au", "Au", "Au", "Au", "Au", "Au", "Au", "Au", "Au", "Au", "Au", "Au", "V", "V", "V", "V", "V", "V", "Au", "Au", "Au", "Au", "Au", "Au", "Au", "Au", "Au", "Au", "Au", "Au", "V", "V", "V", "V", "V", "V", "Au", "Au", "Au", "Au", "Au", "Au", "Au", "Au", "Au", "Au", "Au", "Au", "V", "V", "V", "V", "V", "V", "Au", "Au", "Au", "Au", "Au", "Au"], "cartesian_positions_angstrom": [[-1.189, 1.816, -16.106], [-5.296, 4.083, -16.168], [-3.885, 6.3, -16.156], [-8.039, 8.525, -15.932], [0.277, 4.012, -16.141], [-9.446, 6.304, -15.815], [1.538, 6.344, -16.079], [-2.644, 8.667, -16.03], [-6.831, 10.899, -15.709], [-0.014, 7.234, -14.527], [-4.167, 9.452, -14.167], [-9.95, 9.466, -13.998], [-1.605, 4.911, -14.216], [-7.098, 5.125, -14.171], [-8.401, 11.606, -13.907], [-11.314, 7.193, -13.897], [-5.492, 7.195, -13.919], [2.688, 7.183, -13.71], [-1.441, 9.535, -13.744], [-0.114, 2.709, -13.571], [-2.741, 7.218, -13.677], [-5.649, 11.665, -13.414], [-2.929, 2.662, -13.766], [-7.102, 9.31, -13.468], [-4.175, 4.954, -13.365], [1.152, 5.03, -13.648], [-8.41, 7.142, -12.301], [-4.164, 10.398, -11.763], [-0.064, 7.352, -11.774], [-8.394, 11.221, -11.469], [0.061, 3.602, -11.516], [0.019, 0.324, -11.306], [-4.168, 4.683, -11.162], [-4.295, 7.471, -11.339], [-10.212, 7.478, -10.261], [-6.356, 10.177, -10.29], [-10.235, 10.001, -10.196], [-2.137, 3.363, -10.182], [-6.292, 3.525, -10.204], [-6.546, 7.632, -10.229], [-2.032, 7.751, -10.127], [1.954, 7.609, -10.13], [-6.242, 10.993, -7.874], [2.085, 4.194, -7.846], [-2.057, 4.266, -7.809], [-6.295, 6.868, -7.846], [-10.373, 6.772, -7.84], [-6.27, 4.3, -7.802], [-2.069, 6.825, -7.783], [2.058, 6.749, -7.766], [-4.166, 3.433, -6.636], [0.004, 7.656, -6.576], [0.012, 3.352, -6.613], [0.02, 0.802, -6.639], [-4.173, 10.172, -6.623], [-4.188, 7.624, -6.618], [-8.324, 10.194, -6.625], [-8.354, 7.648, -6.576], [0.0, 6.781, -4.214], [0.0, 4.226, -4.214], [0.0, 0.003, -4.214], [-8.341, 11.004, -4.214], [-4.17, 6.781, -4.214], [-4.17, 4.226, -4.214], [-8.341, 6.781, -4.214], [-4.17, 11.004, -4.214], [-2.085, 3.392, -3.01], [2.085, 7.615, -3.01], [2.085, 3.392, -3.01], [-10.426, 7.615, -3.01], [-6.256, 3.392, -3.01], [-2.085, 7.615, -3.01], [-6.256, 10.169, -3.01], [-6.256, 7.615, -3.01], [2.085, 6.781, -0.602], [2.085, 4.226, -0.602], [-10.426, 6.781, -0.602], [-6.256, 11.004, -0.602], [-2.085, 6.781, -0.602], [-2.085, 4.226, -0.602], [-6.256, 6.781, -0.602], [-6.256, 4.226, -0.602], [0.0, 3.392, 0.602], [0.0, 0.837, 0.602], [-8.341, 10.169, 0.602], [-8.341, 7.615, 0.602], [-4.17, 3.392, 0.602], [0.0, 7.615, 0.602], [-4.17, 10.169, 0.602], [-4.17, 7.615, 0.602], [0.0, 0.003, 3.01], [-8.341, 11.004, 3.01], [-8.341, 6.781, 3.01], [-4.17, 11.004, 3.01], [0.0, 6.781, 3.01], [0.0, 4.226, 3.01], [-4.17, 6.781, 3.01], [-4.17, 4.226, 3.01], [2.085, 3.392, 4.214], [-10.426, 7.615, 4.214], [-6.256, 10.169, 4.214], [-6.256, 7.615, 4.214], [-2.085, 3.392, 4.214], [2.085, 7.615, 4.214], [-6.256, 3.392, 4.214], [-2.085, 7.615, 4.214], [-10.431, 6.791, 6.624], [-6.284, 11.015, 6.61], [-6.27, 6.778, 6.612], [-6.255, 4.228, 6.587], [2.123, 6.837, 6.634], [2.071, 4.286, 6.565], [-2.068, 6.743, 6.622], [-2.08, 4.195, 6.656], [-4.198, 3.378, 7.832], [-4.18, 10.117, 7.712], [-8.347, 7.676, 7.804], [0.058, 3.452, 7.866], [-8.397, 10.241, 7.816], [-4.176, 7.57, 7.831], [0.014, 7.598, 7.84], [0.032, 0.889, 7.866], [-4.402, 4.091, 10.253], [-4.104, 11.061, 10.048], [-8.332, 6.841, 10.183], [-8.617, 11.126, 10.164], [0.25, 6.722, 10.228], [-4.358, 6.609, 10.201], [4.146, 6.894, 10.295], [0.255, 4.193, 10.278], [-6.38, 10.788, 11.199], [-6.285, 8.01, 11.252], [-2.025, 3.804, 11.315], [-2.082, 7.118, 11.325], [2.12, 7.935, 11.502], [-6.536, 3.198, 11.64], [-10.348, 7.198, 11.719], [2.156, 3.985, 12.304], [-6.096, 8.596, 13.43], [-0.658, 8.666, 13.71], [0.734, 1.782, 13.489], [3.428, 6.219, 13.453], [-4.825, 6.428, 14.091], [-4.713, 10.893, 13.455], [-2.072, 6.41, 13.495], [-7.503, 6.363, 13.601], [-3.454, 4.144, 13.71], [-7.489, 10.856, 13.809], [-0.795, 4.059, 13.885], [-2.06, 1.706, 13.963], [-9.028, 8.731, 13.994], [-3.431, 8.673, 14.075], [0.562, 6.312, 14.037], [-10.311, 6.303, 13.994], [-6.031, 4.12, 14.414], [-0.489, 1.008, 15.721], [-4.544, 3.242, 16.113], [-8.741, 5.555, 15.82], [1.038, 3.243, 15.881], [2.457, 5.465, 15.93], [-1.695, 7.714, 16.168], [-5.81, 10.0, 15.954], [-7.256, 7.787, 16.003], [-3.085, 5.472, 16.189], [-5.837, 5.512, 16.658], [-10.061, 7.719, 16.455], [-1.673, 3.165, 16.575], [-3.089, 10.041, 16.605], [-7.305, 12.258, 16.359], [1.064, 7.73, 16.542], [-4.571, 7.802, 16.68], [-8.785, 10.035, 16.559], [-0.413, 5.489, 16.76], [-6.171, 8.615, 18.313], [2.113, 4.12, 18.237], [-1.967, 6.356, 18.506], [-5.022, 11.024, 18.427], [3.362, 6.455, 18.372], [-0.778, 8.737, 18.623], [-7.81, 6.489, 18.406], [0.555, 1.939, 18.33], [-3.497, 4.158, 18.611], [-3.488, 8.684, 19.02], [-7.688, 10.916, 18.914], [0.719, 6.391, 19.095], [-4.859, 6.44, 19.076], [-9.152, 8.725, 18.987], [-0.697, 4.151, 19.178], [-6.449, 4.279, 19.117], [-10.648, 6.504, 19.075], [-2.142, 1.908, 19.319], [-8.115, 5.128, 20.748], [0.129, 0.667, 20.704], [-3.882, 2.841, 20.96], [-6.916, 7.497, 20.843], [1.421, 2.976, 20.899], [-2.68, 5.22, 21.091], [-5.52, 9.739, 20.838], [2.856, 5.204, 20.871], [-1.223, 7.422, 21.055], [-5.397, 5.142, 21.453], [-9.616, 7.413, 21.421], [-1.215, 2.891, 21.696], [-2.636, 9.684, 21.465], [-6.892, 11.988, 21.452], [1.574, 7.411, 21.677], [-4.213, 7.535, 21.571], [-8.39, 9.778, 21.54], [0.047, 5.209, 21.808], [-5.823, 8.37, 23.192], [2.504, 3.868, 23.29], [-1.61, 6.064, 23.453], [-4.585, 10.731, 23.288], [3.761, 6.196, 23.523], [-0.358, 8.42, 23.584], [-7.314, 6.199, 23.297], [0.987, 1.655, 23.397], [-3.143, 3.882, 23.577]]}}], "notes_on_the_results": {"notes": ["at electron barriers under 0.18 eV the Fermi level is inside r²SCAN's own conduction band, whose electrons may hold the barrier up", "in 1 of its 3 cells the two crystals have mixed, so the interface isn't abrupt: the barrier there is that of the mixed layer found, and not of the contact's own crystal and face, and the interface energy includes the heat of that reaction, as far as this thin cell and short search let it go", "the search could add or remove atoms at the chemical potentials given, as if from a reservoir, and the interface energy includes what that gained; had the two crystals been their only source, with pure elements left over, the same cells would give 0.94 J/m², or less if those elements reacted in turn", "the calculated gap is 0.2 to 0.4 eV narrower than the measured one"]}, "run_times": ["structure search with the learned potential PET-MAD, 4 runs (197 to 218 atoms): 1,070 to 2,070 s each on 16 vCPUs (AMD EPYC).", "r²SCAN relaxation in our DFT code, 3 runs (199 to 218 atoms): 453 to 1,311 s each on 60 vCPUs (AMD EPYC, Intel Xeon).", "r²SCAN single point in our DFT code (203 atoms): 487 s on 60 vCPUs (AMD EPYC).", "r²SCAN single point in our DFT code, 2 runs (199 to 218 atoms): 201 to 231 s each on 60 vCPUs (AMD EPYC)."]}